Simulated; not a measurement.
{"formula": "K2ZnBr3Cl", "space_group": "P2_1/m", "property": "effective masses", "method": {"name": "r²SCAN+rVV10 without spin–orbit coupling or phonons, as the bare bands' conductivity masses, averaged over each edge's carriers at 300 K", "program": "The DFT code and BoltzTraP2 26.3.1", "known_error": "In our tests against HSE06 with spin–orbit coupling, r²SCAN's mean masses were 8% off for the electrons of 12 semiconductors and 13% off for the holes of nine, which were mostly too light."}, "notes": ["A carrier's mass is the harmonic mean over directions.", "The distance to the next band is the least at one k-point, among the states within 0.1 eV of the edge.", "Coordinates of k are in the reciprocal axes of the conventional cell.", "The remaining notes are on the crystal's structure and ground state.", "The gap of a halide in r²SCAN+rVV10 is typically 25 to 35% too narrow, by our tests."], "caution": "Some of these results are doubtful; see the notes after them.", "values": {"electron_mass_mₑ": 0.42, "electron_masses_by_direction_mₑ": {"along b": 0.38, "at 8° from [10−1]": 0.42, "at 21° from the normal to the bc plane": 0.45}, "electron_density_of_states_mass_mₑ": 0.41, "effective_density_of_conduction_states_at_300_K_per_cm3": 6.5e+18, "conduction_bottom_at": "Γ", "distance_to_the_next_conduction_band_eV": 1.21, "hole_mass_mₑ": 1.1, "hole_masses_by_direction_mₑ": {"along b": 0.4, "along a": 9.7, "normal to the ab plane": 38}, "hole_density_of_states_mass_mₑ": 3.4, "effective_density_of_valence_states_at_300_K_per_cm3": 1.6e+20, "valence_top_at": "zone-boundary point k = (0, 0, 0.5)", "distance_to_the_next_valence_band_eV": 0.0}, "structure": {"cell": {"a": 6.823, "b": 7.349, "c": 9.102, "beta": 109.18}, "sites": [["K", "2e", 0.194, 0.25, 0.0406], ["K", "2e", 0.3055, 0.25, 0.5786], ["Zn", "2e", 0.7866, 0.25, 0.2192], ["Br", "2e", 0.6196, 0.25, 0.9395], ["Br", "4f", -0.0155, 0.4926, 0.7193], ["Cl", "2e", 0.561, 0.25, 0.3513]], "relaxed_in": "r²SCAN+rVV10", "starting_structure": "a calculated one, made by putting other elements into a structure from the Materials Project or the Crystallography Open Database and relaxing it with the learned potential PET-OMat"}, "ground_state": {"method": "r²SCAN+rVV10", "program": "dft", "energy_above_hull_meV_per_atom": 5, "magnetic_order": "none"}, "notes_on_the_results": {"notes": ["With spin–orbit coupling the valence top is at Γ, so the holes' masses may differ from these."]}, "run_times": {"this_property": ["r²SCAN+rVV10 single point with band energies, 6 runs (14 atoms, 24 k-points): from 8 s (bands at 42 k-points) to 19 s (bands at 136 k-points) on 16 vCPUs, summing to 74 s.", "BoltzTraP2, band interpolation and Boltzmann transport (14 atoms, 6 bands, 452 irreducible k-points): 12 s on 4 vCPUs (Intel Xeon).", "Together these used 21 vCPU-minutes."]}}